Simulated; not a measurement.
{"formula": "Sc8Ni2Ru", "space_group": "C2/m", "property": "plasma frequency and Fermi velocity", "method": {"name": "r²SCAN", "program": "The DFT code and BoltzTraP2 26.3.1", "known_error": "In our tests on 28 metals, its plasma frequencies missed the measured ones by 13% in the median and were mostly too high, most of all in the magnets Fe and FeSn, at 1.7 and 2.6 times the measured."}, "notes": ["BoltzTraP2 interpolated the bands from 2118 irreducible k-points. The sums over the Fermi surface are at 300 K, without spin–orbit coupling. The plasma frequency is Drude's, unscreened. All electrons are taken to have one mean free path λ, which isn't calculated. Correlations that make electrons heavier are left out."], "values": {"plasma_frequency_eV": 2.11, "rms_fermi_velocity_1e5_m_per_s": 1.68, "resistivity_times_mean_free_path_1e-16_ohm_m2": 20.4, "lowest_plasma_frequency_eV": 1.58, "highest_plasma_frequency_eV": 2.68, "resistivity_times_mean_free_path_along_best_axis_1e-16_ohm_m2": 13.0, "resistivity_times_mean_free_path_along_worst_axis_1e-16_ohm_m2": 33.0}, "structure": {"cell": {"a": 15.667, "b": 4.671, "c": 6.234, "beta": 108.64}, "sites": [["Sc", "4i", 0.0971, 0, 0.4515], ["Sc", "4i", 0.1709, 0, 0.9728], ["Sc", "4i", 0.3046, 0, 0.6917], ["Sc", "4i", 0.4667, 0, 0.2067], ["Ni", "4i", 0.3171, 0, 0.3047], ["Ru", "2a", 0, 0, 0]], "relaxed_in": "r²SCAN", "starting_structure": "a calculated one from the Alexandria database"}, "ground_state": {"method": "r²SCAN", "program": "dft", "energy_above_hull_meV_per_atom": 0, "magnetic_order": "none"}, "notes_on_the_results": {"notes": ["The plasma frequency is 2.68 eV along b, 1.93 at 3° from c and 1.58 at 3° from the normal to the bc plane, with a root mean square of 2.11. On their own k-mesh, these sums have 1.19 states per eV and atom at the Fermi level.", "The resistivity times λ is 13.0 × 10⁻¹⁶ Ω m² along b, 25.1 at 2° from c and 33.0 at 2° from the normal to the bc plane, with a harmonic mean of 20.4."]}, "run_times": {"this_property": ["r²SCAN single point with band energies, 8 runs (11 atoms, 243 k-points): from 15 s (bands at 104 k-points) to 36 s (bands at 1,059 k-points) on 16 vCPUs (AMD EPYC), summing to 3.5 min.", "BoltzTraP2, band interpolation and Boltzmann transport, 4 runs (11 atoms, 8 bands): from 2 s (104 irreducible k-points) to 26 s (2,118 irreducible k-points) on 4 vCPUs, summing to 36 s.", "Together these used 59 vCPU-minutes."]}}